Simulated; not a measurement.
{"formula": "Co(IO3)2", "space_group": "P2_1", "property": "refractive index and optical absorption", "method": {"name": "r²SCAN by independent particles, moved to HSE06's gap, without excitons, local fields, phonons or spin–orbit coupling", "program": "dft", "known_error": "We have no test on magnets, and in our tests on 54 other crystals with direct gaps over 1.2 eV, it missed the refractive index measured below the gap by 3% on average."}, "notes": ["The onsets share the error of HSE06's gap. In our tests on 44 magnetic insulators of 3d metals, HSE06 missed the measured gap, mostly an edge of absorption, by 0.7 eV on average, and was usually too wide.", "Coordinates of k are in the reciprocal axes of the conventional cell.", "The remaining notes are on the crystal's structure and ground state.", "r²SCAN can choose the wrong magnetic order, or give one to a crystal that really has none."], "caution": "Some of these results are doubtful; see the notes after them.", "values": {"refractive_index_at_long_wavelengths": 1.99, "electronic_permittivity": 3.94, "refractive_index_at_589_nm": 2.03, "refractive_index_at_589_nm_by_polarisation": {"along b": 1.88, "at 35° from a": 2.1, "at 35° from c": 2.11}, "birefringence_at_long_wavelengths": 0.209, "birefringence_at_589_nm": 0.228, "abbe_number": 29, "onset_of_direct_absorption_at_1_per_μm_eV": 3.81, "onset_above_band_gap_eV": 0.12, "onset_of_direct_absorption_at_10_per_μm_eV": 5.32, "direct_absorption_at_589_nm_per_μm": 0, "efficiency_of_an_ideal_solar_cell_0.5_μm_thick_by_direct_absorption_percent": 0.3}, "structure": {"cell": {"a": 5.505, "b": 5.097, "c": 9.442, "beta": 90.24}, "sites": [["Co", "2a", 0.2333, 0, 0.246], ["I", "2a", 0.2613, 0.4339, 0.5677], ["I", "2a", 0.2678, 0.9118, 0.9009], ["O", "2a", 0.0164, 0.7681, 0.376], ["O", "2a", 0.088, 0.7144, 0.7772], ["O", "2a", 0.1489, 0.7866, 0.0678], ["O", "2a", 0.3384, 0.2192, 0.4198], ["O", "2a", 0.4491, 0.2245, 0.1047], ["O", "2a", 0.4663, 0.2817, 0.6964]], "relaxed_in": "r²SCAN", "starting_structure": "a calculated one from the Materials Project"}, "ground_state": {"method": "r²SCAN", "program": "dft", "energy_above_hull_meV_per_atom": 17, "magnetic_order": "ferromagnetic"}, "notes_on_the_results": {"notes": ["Every transition is moved up by 2.08 eV, which makes the least direct gap 3.69 eV, as in HSE06. That is also its band gap.", "The transition across r²SCAN's least direct gap, at the zone-boundary point k = (0.5, 0, 0), is weak: its Kane energy 2|p|²/m is 0.01 eV, as a mean over polarisations. The first transition at that point whose mean Kane energy is 1 eV or more lies 2.00 eV higher.", "Some polarisation reaches 1 per μm at 3.79 eV, and at 3.90 eV all of them do, a spread of 0.11 eV. The first polarisation lies at 41° from c and the last along b, 90° apart.", "Up to 11 eV, the mean ε₂, smoothed, has peaks of 0.37 at 4.0 eV and 5.5 at 8.1 eV.", "The shift exceeds the gap that it corrects, so the strength of the absorption near the edge is uncertain. Where that absorption is strong, the index is uncertain too, even at long wavelengths. In a magnet one shift for all transitions is crude, and those within an ion's own shell, which colour many such crystals, are missing. If p, d or f levels of I form a band edge, spin–orbit coupling mixes them, which can brighten a weak or forbidden transition, though not one that parity forbids, and can shrink the spread between polarisations.", "The remaining notes are on the crystal's structure and ground state.", "Without a U, the gap in r²SCAN of a compound with moments on an open d shell can be several times too narrow."]}, "run_times": {"this_property": ["HSE06 single point with band energies (18 atoms, 32 k-points, bands at 4 k-points, spin-polarised): 1.7 min on 16 vCPUs (AMD EPYC).", "r²SCAN single point with independent-particle optics, 2 runs (18 atoms, 192 k-points, spin-polarised): 2.6 min (1 k-point for the optics, 37 empty bands) and 9.3 min (66 empty bands) on 16 vCPUs (AMD EPYC).", "Together these used 3.6 vCPU-hours."]}}